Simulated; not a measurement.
{"about": "The threshold displacement energy is the least kinetic energy that one atom of a crystal has to be given for a defect to be left behind. It decides which ions and electrons damage the crystal in plasma etching, ion implantation and electron microscopy, and it depends strongly on the direction of the kick.", "case": "C, bonded to 4 Si, in SiC (zinc blende structure), kicked in one direction (random direction 1, along [−0.2 −1 −0.57], 29° from pointing at a bonded neighbour)", "series": ["Displacing C, bonded to 4 Si, in SiC (zinc blende structure), as the kick's direction (indexed in cubic axes) changes", "Displacing an atom X, bonded to 4 A, in crystals AX of the zinc blende structure, with the kick's direction fixed (random direction 1, along [−0.2 −1 −0.57], 29° from pointing at a bonded neighbour), as the crystal changes"], "method": "Born–Oppenheimer molecular dynamics in r²SCAN, in VASP (plane waves to 400 eV, the PAW files Si_GW, C_GW_new, the Γ point alone, no spin, and Gaussian smearing of 0.1 eV), in a cell of 184 atoms at the lattice constants of r²SCAN. One atom of the relaxed crystal is given the kick, and our own velocity Verlet integrator moves the atoms on VASP's forces. Friction on the half of the atoms that lie farthest from the kick stands in for the rest of the crystal. A trajectory ends once every atom is back on a site of its own element, though not necessarily its first one, or once the damage has stopped changing. What is left is then relaxed, and counts as damage if an atom is still out of place and the cell lies over 0.5 eV above the perfect one. The kick is raised in strides of 20%, or more while no atom gets far, and the first stride that leaves damage is halved. Where an atom first went over 1.8 bonds and came back, at under two thirds of the threshold, the kicks 9.5% on either side are tried too. In this direction the damage was watched three times as long as in others, since that of one kick had healed, or seemed to change, after the usual time.", "limits": "The nuclei are classical and start at rest, with no thermal or zero-point motion, which would blur the threshold. The electrons stay in their lowest state without spin, so excited states and doping play no part. The cell as a whole is neutral, though a vacancy and an interstitial in it can take opposite charges. Damage counts as lasting if it's still there at the end, however small the barrier to its healing, so much of it may not survive at room temperature. A stronger kick doesn't always leave more damage, and a narrow window of damage can be missed between the kicks that were tried, or below them.", "tests_of_the_method": "The cell's size, the friction and the rules for ending a trajectory were tested without DFT, on 180 thresholds in eight classical models of Si, diamond, SiC, GaN, CdTe, quartz and MgO, against longer runs in cells of about 4,000 atoms with no friction, and with the damage relaxed in both. Of the thresholds for any damage, 60% were the same and 86% within 20%, but 8% differed by over a factor of 1.5, and those for a vacancy and an interstitial did about as well. In the same models a search in steps of 9.5% found a lower window of damage in a tenth of the cases, a median 30% lower. The PAW files' errors at short range are from two free atoms' energy in r²SCAN, in VASP at 400 eV, less that with all electrons, in PySCF. Of 24 relaxed vacancy–interstitial pairs that were drawn at random (in Al2O3, AlN, GaAs, Ge, MgO, Si3N4, SiC, SiGe, SiO2), and run for 0.5 ps at about 250 K, 24 lasted. ", "lab_check": "In tetrahedral semiconductors this method passed its check against measurements. It sets r²SCAN's least threshold for a vacancy and an interstitial, over 10 to 16 directions, against one study's least threshold for each atom, as measured by irradiation with electrons: Si in Si, 10.4 against 12.9 eV (−19%, Loferski and Rappaport, Phys. Rev. 111, 432 (1958)); Ge in Ge, 9.52 against 14.5 eV (−34%, Loferski and Rappaport, Phys. Rev. 111, 432 (1958)); C in diamond, 31.1 against 35 eV (−11%, Phys. Rev. B 14, 3690 (1976)); C in SiC (3C), 18 against 21 eV (−14%, Limoge, C. R. Physique 9, 370 (2008)); As in GaAs, 10.4 against 10 eV (+4%, Barry et al., IEEE Trans. Nucl. Sci. 37, 1726 (1990)); P in InP, 10.4 against 8 eV (+30%, Massarani and Bourgoin, Phys. Rev. B 34, 2470 (1986)); Ga in GaN, 23.7 against 19 eV (+25%, IEEE Trans. Nucl. Sci. (2002)). The median error is 19%, against a pass mark of 25%. Of the 13 pairs whose measured values differ by a factor of 1.5 or more, 11 are in the right order, against a mark of 80%, and the error in their log ratios is 32% of those ratios' size, against a mark of 50%. Our rule for an empty site was changed after InP's first results had been seen. That is 7 of the 14 atoms that were planned, and the rest were left out for their cost and their little use in chips. Indium in InP wasn't among them, as its two measurements disagree (3 to 4 eV, and 6.7), but our 10.4 eV is at least 55% over both, and with 6.7 the pairs' order would just miss its mark. Our damage may be among any element and has to last only a picosecond or less, whereas a measurement is put down to one element, and sees only defects that last far longer.", "crystal_in_r²SCAN": {"name": "SiC (zinc blende structure)", "axes_in_which_directions_are_indexed_Å": {"a": [4.356, 0.0, 0.0], "b": [0.0, 4.356, 0.0], "c": [0.0, 0.0, 4.356]}, "volume_per_atom_Å³": 10.33, "masses_Da": {"Si": 28.08, "C": 12.01}, "shortest_distance_between_the_supercell's_images_Å": 13.4, "the_struck_atom's_bonds_Å": {"Si": [1.89, 1.89, 1.89, 1.89]}, "the_struck_atom's_Bader_charge": -2.74, "mean_Bader_charges": {"Si": 2.74, "C": -2.74}}, "direction": {"name": "random direction 1, along [−0.2 −1 −0.57], 29° from pointing at a bonded neighbour", "unit_vector": [-0.171, -0.856, -0.489], "atoms_near_its_line": [{"element": "Si", "ahead_Å": 0.21, "aside_Å": 1.87}, {"element": "Si", "ahead_Å": 1.65, "aside_Å": 0.91}, {"element": "C", "ahead_Å": 2.93, "aside_Å": 0.96}, {"element": "Si", "ahead_Å": 3.14, "aside_Å": 1.78}, {"element": "Si", "ahead_Å": 4.58, "aside_Å": 1.26}]}, "threshold_displacement_energy_in_r²SCAN": {"for_any_lasting_damage": {"eV": 59.0, "between_eV": [56.3, 61.6]}, "for_a_vacancy_and_an_interstitial": {"eV": 77.5, "between_eV": [74.0, 81.0]}, "about": "Each is the middle of the two kicks that it lies between. The second needs an empty site: one that is left over when as many sites as possible are each given an atom of their own, within 0.8 of their shortest bond, or 0.65 for an atom of another element that has a nearer site. The second is usually sought up to three times the first, or 153 eV. The first also counts switched bonds and swapped atoms, if they cost over 0.5 eV. Either counts damage among any of the crystal's elements, and not only the struck one."}, "kicks_tried_in_r²SCAN": [{"kick_eV": 11.9, "outcome": "no damage: the crystal healed", "farthest_move_of_the_struck_atom_Å": 1.03, "most_kinetic_energy_of_another_atom_eV": 2.9, "fs": 118, "steps": 70, "drift_in_energy_as_percent_of_the_kick": 0.3}, {"kick_eV": 17.2, "outcome": "no damage: the crystal healed", "farthest_move_of_the_struck_atom_Å": 1.76, "most_kinetic_energy_of_another_atom_eV": 4.1, "fs": 152, "steps": 79, "drift_in_energy_as_percent_of_the_kick": 0.9}, {"kick_eV": 20.6, "outcome": "no damage: the crystal healed", "farthest_move_of_the_struck_atom_Å": 2.7, "most_kinetic_energy_of_another_atom_eV": 4.8, "fs": 227, "steps": 100, "drift_in_energy_as_percent_of_the_kick": 0.1}, {"kick_eV": 24.8, "outcome": "no damage: the crystal healed", "farthest_move_of_the_struck_atom_Å": 2.95, "most_kinetic_energy_of_another_atom_eV": 5.6, "fs": 192, "steps": 98, "drift_in_energy_as_percent_of_the_kick": 0.3}, {"kick_eV": 29.7, "outcome": "no damage: the crystal healed", "farthest_move_of_the_struck_atom_Å": 3.03, "most_kinetic_energy_of_another_atom_eV": 6.4, "fs": 187, "steps": 111, "drift_in_energy_as_percent_of_the_kick": 0.1}, {"kick_eV": 35.7, "outcome": "no damage: the crystal healed", "farthest_move_of_the_struck_atom_Å": 2.62, "most_kinetic_energy_of_another_atom_eV": 8.3, "fs": 674, "steps": 273, "drift_in_energy_as_percent_of_the_kick": -0.4}, {"kick_eV": 42.8, "outcome": "no damage: the crystal healed", "farthest_move_of_the_struck_atom_Å": 2.53, "most_kinetic_energy_of_another_atom_eV": 13.8, "fs": 242, "steps": 141, "drift_in_energy_as_percent_of_the_kick": 0.0}, {"kick_eV": 51.4, "outcome": "no damage: the crystal healed", "farthest_move_of_the_struck_atom_Å": 2.61, "most_kinetic_energy_of_another_atom_eV": 20.7, "fs": 155, "steps": 115, "drift_in_energy_as_percent_of_the_kick": -0.2}, {"kick_eV": 56.3, "outcome": "no damage: the crystal healed", "farthest_move_of_the_struck_atom_Å": 2.66, "most_kinetic_energy_of_another_atom_eV": 24.7, "fs": 636, "steps": 287, "drift_in_energy_as_percent_of_the_kick": -1.2}, {"kick_eV": 61.6, "outcome": "damage with no empty site (atoms on another element's site: 2 C and 2 Si)", "farthest_move_of_the_struck_atom_Å": 2.72, "most_kinetic_energy_of_another_atom_eV": 28.6, "stored_energy_eV": 9.56, "fs": 861, "steps": 370, "drift_in_energy_as_percent_of_the_kick": -0.5}, {"kick_eV": 74.0, "outcome": "no damage: the crystal healed", "farthest_move_of_the_struck_atom_Å": 2.87, "most_kinetic_energy_of_another_atom_eV": 35.2, "fs": 231, "steps": 170, "drift_in_energy_as_percent_of_the_kick": -0.3}, {"kick_eV": 81.0, "outcome": "damage (empty sites: 1 C; atoms between sites or sharing one: 2 C)", "farthest_move_of_the_struck_atom_Å": 5.17, "most_kinetic_energy_of_another_atom_eV": 37.1, "stored_energy_eV": 11.7, "fs": 848, "steps": 386, "drift_in_energy_as_percent_of_the_kick": -0.8}, {"kick_eV": 88.7, "outcome": "damage (empty sites: 1 C; atoms between sites or sharing one: 2 C)", "farthest_move_of_the_struck_atom_Å": 7.58, "most_kinetic_energy_of_another_atom_eV": 37.6, "stored_energy_eV": 11.66, "fs": 808, "steps": 363, "drift_in_energy_as_percent_of_the_kick": -0.7}], "course_of_the_weakest_damaging_kick_in_r²SCAN": {"kick_eV": 61.6, "columns": ["fs", "the struck atom's distance from its site, Å", "its kinetic energy, eV", "the cell's potential energy, eV"], "rows": [[2.15, 0.66, 53.51, 7.98], [3.25, 0.97, 42.35, 18.36], [4.88, 1.35, 36.44, 19.17], [7.11, 1.85, 40.47, 11.19], [10.7, 2.61, 13.47, 36.38], [15.95, 2.46, 6.67, 18.86], [23.89, 1.8, 6.1, 29.0], [35.57, 1.42, 3.03, 40.17], [55.12, 1.79, 0.96, 47.81], [80.66, 1.97, 0.48, 43.8], [121.43, 1.27, 0.44, 37.29], [180.32, 0.96, 0.25, 36.47], [271.24, 1.35, 0.16, 28.66], [405.04, 1.84, 0.26, 22.17], [607.88, 1.8, 0.0, 17.0]], "highest_potential_energy": {"eV": 48.06, "as_percent_of_the_kick": 78, "fs": 57.4, "the_struck_atom's_distance_from_its_site_Å": 1.85}, "most_kinetic_energy_of_another_atom": {"element": "Si", "eV": 28.58, "fs": 14.4}, "closest_approaches_Å": {"C–C": 1.18, "C–Si": 1.05, "Si–Si": 1.69}, "error_of_the_PAW_files_for_two_free_atoms_that_close_as_percent_of_the_kick": {"C–C": 0.1, "C–Si": 0.6, "Si–Si": 0.0}}, "what_it_leaves_in_r²SCAN": {"kick_eV": 61.6, "the_struck_atom_ends": "on a site of Si, 1.8 Å from its start", "empty_sites": [], "atoms_out_of_place": 4, "those_atoms": [{"atom": "another C (number 109)", "moved_Å": 2.19, "nearest_site": "Si", "from_that_site_Å": 0.37, "neighbours_Å": [["C", 1.63], ["C", 1.63], ["Si", 1.86], ["Si", 1.87]]}, {"atom": "the struck C (number 1)", "moved_Å": 1.82, "nearest_site": "Si", "from_that_site_Å": 0.21, "neighbours_Å": [["C", 1.66], ["C", 1.67], ["C", 1.67], ["Si", 1.88]]}, {"atom": "another Si (number 98)", "moved_Å": 1.67, "nearest_site": "C", "from_that_site_Å": 0.31, "neighbours_Å": [["C", 1.87], ["C", 1.88], ["Si", 2.24], ["Si", 2.24]]}, {"atom": "another Si (number 74)", "moved_Å": 1.56, "nearest_site": "C", "from_that_site_Å": 0.33, "neighbours_Å": [["C", 1.86], ["Si", 2.2], ["Si", 2.2], ["Si", 2.2]]}], "atoms_that_took_a_like_atom's_site": 1, "stored_energy_eV": 9.56, "stored_as_percent_of_the_kick": 16}, "what_the_weakest_kick_that_empties_a_site_leaves_in_r²SCAN": {"kick_eV": 81.0, "the_struck_atom_ends": "sharing a site of C with an atom of C, 4.6 Å from its start", "empty_sites": [{"element": "C", "from_the_struck_atom's_site_Å": 0.0}], "atoms_out_of_place": 2, "those_atoms": [{"atom": "the struck C (number 1)", "moved_Å": 4.64, "nearest_site": "C", "from_that_site_Å": 0.91, "from_the_nearest_empty_site_or_its_periodic_image_Å": 4.64, "shares_that_site_with_number": 107, "neighbours_Å": [["C", 1.36], ["Si", 1.71], ["Si", 1.89]]}, {"atom": "another C (number 107)", "moved_Å": 0.52, "nearest_site": "C", "from_that_site_Å": 0.52, "from_the_nearest_empty_site_or_its_periodic_image_Å": 5.63, "shares_that_site_with_number": 1, "neighbours_Å": [["C", 1.36], ["Si", 1.85], ["Si", 1.86], ["Si", 1.9]]}], "atoms_that_took_a_like_atom's_site": 0, "stored_energy_eV": 11.7, "stored_as_percent_of_the_kick": 14}, "energies_by_method": {"about": "Single points in VASP, without spin, on the r²SCAN structures from the kick of 61.6 eV, each less the perfect cell's energy in the same method. They show how far the methods agree on the energies behind the threshold, and aren't thresholds themselves.", "potential_energy_of_its_highest_frame": {"r²SCAN": {"eV": 48.06}, "PBEsol": {"eV": 43.88, "percent_over_r²SCAN": -8.7}, "RPBE": {"eV": 44.96, "percent_over_r²SCAN": -6.4}, "HSE06": {"eV": 48.36, "percent_over_r²SCAN": 0.6}, "with_other_settings": {"r²SCAN on four k-points": {"eV": 47.7, "percent_over_r²SCAN": -0.7}}, "the_methods_agree_on_its_sign": true}, "energy_stored_in_the_relaxed_damage": {"r²SCAN": {"eV": 9.56}, "PBEsol": {"eV": 8.5, "percent_over_r²SCAN": -11.1}, "RPBE": {"eV": 8.76, "percent_over_r²SCAN": -8.4}, "HSE06": {"eV": 9.26, "percent_over_r²SCAN": -3.2}, "with_other_settings": {"r²SCAN on four k-points": {"eV": 9.6, "percent_over_r²SCAN": 0.3}}, "the_methods_agree_on_its_sign": true}, "spin": "In r²SCAN, a start from parallel moments on the atoms around the damage finds no lower state with spin."}, "projectiles_from_r²SCAN's_threshold_for_any_damage": {"about": "The least energy with which each could hand a free atom of this element 59.0 eV, in one head-on collision. These aren't a real ion's thresholds: it loses energy on its way in and pushes on several atoms at once, but in a compound can hand on more by way of another element's atom.", "ions_eV": {"H": 206.0, "He": 78.7, "B": 59.2, "F": 62.2, "Ar": 83.0, "As": 124.0, "Xe": 192.0}, "electron_keV": 258.0}, "structures": {"about": "Lengths are in Å, positions are Cartesian, and atoms are counted from 0.", "primitive_cell": {"symbols": ["Si", "C"], "cell": [[0.0, 2.178, 2.178], [2.178, 0.0, 2.178], [2.178, 2.178, 0.0]], "positions": [[4.3559, 4.3559, 4.3559], [1.089, 1.089, 1.089]]}, "struck_atom_of_the_primitive_cell": 1, "supercell_in_primitive_vectors": [[5, -2, -3], [3, 3, -2], [4, -2, 2]], "struck_atom_of_the_supercell": {"number": 1, "starts_at": [1.089, 1.089, 1.089]}, "supercell_after_the_kick_of_61.6_eV": {"symbols": ["Si", "C", "Si", "C", "Si", "C", "Si", "C", "Si", "C", "Si", "C", "Si", "C", "Si", "C", "Si", "C", "Si", "C", "Si", "C", "Si", "C", "Si", "C", "Si", "C", "Si", "C", "Si", "C", "Si", "C", "Si", "C", "Si", "C", "Si", "C", "Si", "C", "Si", "C", "Si", "C", "Si", "C", "Si", "C", "Si", "C", "Si", "C", "Si", "C", "Si", "C", "Si", "C", "Si", "C", "Si", "C", "Si", "C", "Si", "C", "Si", "C", "Si", "C", "Si", "C", "Si", "C", "Si", "C", "Si", "C", "Si", "C", "Si", "C", "Si", "C", "Si", "C", "Si", "C", "Si", "C", "Si", "C", "Si", "C", "Si", "C", "Si", "C", "Si", "C", "Si", "C", "Si", "C", "Si", "C", "Si", "C", "Si", "C", "Si", "C", "Si", "C", "Si", "C", "Si", "C", "Si", "C", "Si", "C", "Si", "C", "Si", "C", "Si", "C", "Si", "C", "Si", "C", "Si", "C", "Si", "C", "Si", "C", "Si", "C", "Si", "C", "Si", "C", "Si", "C", "Si", "C", "Si", "C", "Si", "C", "Si", "C", "Si", "C", "Si", "C", "Si", "C", "Si", "C", "Si", "C", "Si", "C", "Si", "C", "Si", "C", "Si", "C", "Si", "C", "Si", "C", "Si", "C", "Si", "C", "Si", "C"], "cell": [[-10.8899, 4.3559, 6.5339], [2.178, 2.178, 13.0678], [0.0, 13.0678, 4.3559]], "positions": [[4.35, 4.36, 4.35], [-0.11, 0.12, 0.13], [4.36, 6.51, 6.56], [1.08, 3.26, 3.26], [4.35, 10.88, 6.55], [1.04, 7.57, 3.27], [2.18, 6.52, 8.72], [-1.09, 3.27, 5.45], [4.36, 8.7, 8.72], [1.08, 5.44, 5.45], [4.36, 6.52, 10.89], [1.09, 3.26, 7.63], [0.0, 8.72, 8.7], [-3.24, 5.47, 5.46], [2.17, 10.89, 8.72], [-1.06, 7.65, 5.46], [4.34, 13.07, 8.7], [1.16, 9.88, 5.48], [2.17, 8.7, 10.88], [-1.08, 5.44, 7.63], [4.35, 10.89, 10.88], [1.09, 7.62, 7.63], [4.35, 8.69, 13.05], [1.1, 5.42, 9.83], [-2.17, 8.71, 10.88], [-5.46, 5.43, 7.63], [-0.02, 10.89, 10.87], [-3.26, 7.63, 7.63], [2.17, 13.07, 10.88], [-1.09, 9.83, 7.61], [4.35, 15.25, 10.88], [1.08, 11.99, 7.65], [-0.01, 8.7, 13.06], [-3.26, 5.44, 9.8], [2.14, 10.87, 13.01], [-1.08, 7.62, 9.79], [4.35, 13.07, 13.05], [1.08, 9.8, 9.8], [2.14, 8.68, 15.24], [-1.07, 5.43, 11.97], [4.21, 10.8, 15.15], [1.09, 7.62, 11.97], [4.35, 8.7, 17.43], [1.08, 5.45, 14.16], [-4.34, 10.88, 10.89], [-7.65, 7.6, 7.62], [-2.19, 13.07, 10.89], [-5.45, 9.8, 7.62], [-0.01, 15.25, 10.89], [-3.27, 11.99, 7.62], [2.17, 17.42, 10.89], [-1.1, 14.17, 7.64], [-4.35, 8.72, 13.05], [-7.65, 5.45, 9.79], [-2.17, 10.89, 13.06], [-5.45, 7.62, 9.8], [-0.02, 13.07, 13.05], [-3.26, 9.79, 9.79], [2.18, 15.24, 13.07], [-1.11, 11.98, 9.8], [4.36, 17.43, 13.06], [1.08, 14.17, 9.8], [-2.18, 8.71, 15.24], [-5.45, 5.45, 11.97], [-0.02, 10.86, 15.24], [-3.26, 7.62, 11.97], [2.08, 12.96, 15.17], [-1.09, 9.8, 11.97], [4.47, 15.34, 15.18], [1.06, 11.98, 11.95], [0.02, 8.73, 17.43], [-3.26, 5.45, 14.13], [2.21, 10.92, 17.43], [-1.09, 7.62, 14.15], [5.25, 12.17, 16.52], [1.08, 9.79, 14.14], [2.18, 8.71, 19.61], [-1.1, 5.45, 16.34], [4.37, 10.89, 19.62], [1.07, 7.61, 16.34], [-4.32, 13.07, 13.1], [-7.63, 9.8, 9.8], [-2.16, 15.25, 13.09], [-5.42, 11.96, 9.8], [0.01, 17.42, 13.08], [-3.28, 14.16, 9.81], [-4.34, 10.89, 15.25], [-7.63, 7.63, 11.97], [-2.16, 13.07, 15.26], [-5.44, 9.8, 11.97], [0.04, 15.23, 15.29], [-3.26, 11.98, 11.98], [2.2, 17.39, 15.29], [-1.1, 14.16, 11.97], [-2.15, 10.91, 17.43], [-5.44, 7.65, 14.13], [0.04, 13.11, 17.42], [-3.26, 9.8, 14.15], [3.22, 14.2, 16.64], [-1.09, 11.98, 14.16], [4.32, 17.4, 17.42], [1.07, 14.15, 14.13], [0.01, 10.9, 19.6], [-3.26, 7.64, 16.33], [2.18, 13.12, 19.6], [-1.1, 9.79, 16.34], [4.31, 15.24, 19.6], [1.04, 11.93, 16.33], [-4.36, 17.42, 13.08], [-8.79, 15.33, 11.24], [-2.17, 19.6, 13.07], [-5.39, 16.39, 9.81], [-4.35, 15.25, 15.25], [-7.62, 11.93, 12.03], [-2.17, 17.42, 15.25], [-5.39, 14.16, 12.04], [0.01, 19.59, 15.24], [-3.25, 16.34, 12.0], [-4.35, 13.07, 17.43], [-7.62, 9.79, 14.17], [-2.18, 15.25, 17.43], [-5.43, 11.97, 14.17], [0.01, 17.41, 17.44], [-3.24, 14.16, 14.18], [2.17, 19.6, 17.42], [-1.06, 16.33, 14.19], [-4.36, 10.88, 19.6], [-7.61, 7.64, 16.32], [-2.18, 13.08, 19.6], [-5.43, 9.8, 16.33], [0.0, 15.27, 19.6], [-3.26, 11.98, 16.34], [2.15, 17.42, 19.6], [-1.08, 14.16, 16.35], [4.35, 19.6, 19.6], [1.17, 16.26, 16.47], [-2.18, 10.89, 21.78], [-5.39, 7.68, 18.51], [-0.01, 13.08, 21.77], [-3.24, 9.83, 18.52], [2.16, 15.26, 21.79], [-1.06, 12.01, 18.52], [4.34, 17.43, 21.78], [1.16, 14.29, 18.46], [-4.36, 19.6, 15.24], [-7.71, 16.27, 12.01], [-4.36, 17.43, 17.42], [-7.62, 14.15, 14.18], [-2.17, 19.6, 17.41], [-5.45, 16.34, 14.16], [-4.37, 15.25, 19.6], [-7.62, 11.97, 16.33], [-2.17, 17.43, 19.59], [-5.44, 14.15, 16.34], [-0.01, 19.6, 19.6], [-3.27, 16.34, 16.34], [-4.36, 13.07, 21.78], [-7.62, 9.8, 18.51], [-2.18, 15.26, 21.78], [-5.44, 11.97, 18.51], [-0.01, 17.43, 21.79], [-3.27, 14.16, 18.52], [2.17, 19.6, 21.78], [-1.09, 16.35, 18.51], [-4.33, 19.64, 19.54], [-7.63, 16.34, 16.33], [-4.26, 17.58, 21.69], [-7.63, 14.14, 18.49], [-2.15, 19.64, 21.78], [-5.45, 16.34, 18.51], [-4.26, 15.15, 24.08], [-7.63, 11.97, 20.69], [-2.17, 17.43, 23.97], [-5.45, 14.14, 20.67], [0.01, 19.61, 23.97], [-3.26, 16.35, 20.67], [-4.32, 21.81, 21.78], [-7.63, 18.52, 18.5], [-4.38, 19.58, 23.96], [-7.68, 16.3, 20.59], [-2.18, 21.78, 23.97], [-5.41, 18.57, 20.6], [-4.37, 21.78, 26.14], [-7.76, 20.63, 24.99]]}}, "notes_on_the_results": {"doubts": ["The damage at 61.6 eV lies in a narrow window, since the next stronger kick that was tried, 74.0 eV, left none."]}, "run_times": ["r²SCAN relaxation of the crystal's own cell in VASP (2 atoms): 40 s on 16 vCPUs (AMD EPYC).", "r²SCAN relaxation in VASP (184 atoms): 498 s on 32 vCPUs (AMD EPYC).", "a leg of a r²SCAN trajectory in VASP, 46 runs (184 atoms): 436 to 3,732 s each on 32 vCPUs (AMD EPYC, Intel Xeon).", "r²SCAN relaxation after a trajectory, in VASP, 3 runs (184 atoms): 420 to 507 s each on 32 vCPUs (AMD EPYC).", "single points in VASP (r²SCAN, PBEsol, RPBE), 3 runs (184 atoms): 88 to 325 s each on 32 vCPUs (AMD EPYC, Intel Xeon).", "single point in VASP (r²SCAN), 4 runs (184 atoms): 338 to 590 s each on 32 vCPUs (Intel Xeon).", "single points in VASP (r²SCAN, HSE06), 3 runs (184 atoms): 611 to 922 s each on 32 vCPUs (AMD EPYC).", "r²SCAN single point in VASP, with Bader's charges by critic2 (184 atoms): 180 s on 32 vCPUs (AMD EPYC)."]}